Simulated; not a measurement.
{"formula": "Ca3Mg2Ni13", "space_group": "R-3m", "property": "Bader charges", "method": {"name": "r²SCAN, with Bader's analysis of the density", "program": "our DFT code", "known_error": "In our tests on over 100 crystals, our DFT code's and VASP's mean charges of an element differed by 0.01 e in the median, and by about 0.3 e at most, in perchlorates, where our DFT code's match a calculation with all the electrons."}, "notes": ["Sites are numbered by element in the order of the structure's list, and are given only where an element's atoms differ by 0.05 e or more.", "A Bader charge is not an oxidation state: in a salt it's usually smaller, and in an alloy it also counts how the atoms share the space.", "Our own script averages the atoms' charges, and gives any maximum of the density on a bond between two like atoms of a non-metal or metalloid to those atoms.", "Electrons between the atoms, as in an electride, count as an atom's unless the density has a maximum there.", "The remaining notes are on the crystal's structure and ground state.", "r²SCAN can give a metal moments that are too large, or that the real one lacks, and can choose the wrong order."], "structure": {"cell": {"a": 4.893, "c": 35.835}, "sites": [["Ca", "3a", 0, 0, 0], ["Ca", "6c", 0, 0, 0.4571], ["Mg", "6c", 0, 0, 0.0915], ["Ni", "6c", 0, 0, 0.2229], ["Ni", "6c", 0, 0, 0.3342], ["Ni", "9d", 0.5, 0, 0.5], ["Ni", "18h", 0.1654, 0.8346, 0.279]], "relaxed_in": "r²SCAN", "starting_structure": "a calculated one from the Materials Project"}, "values": {"mean_charges_e": {"Ca": 1.28, "Mg": 1.56, "Ni": -0.53}, "charges_of_unlike_sites_e": {"Ca1": 1.34, "Ca2": 1.25, "Ni1": -0.68, "Ni2": -0.25, "Ni3": -0.61, "Ni4": -0.55}, "mean_basin_volumes_Å3": {"Ca": 12.0, "Mg": 6.2, "Ni": 15.3}}, "ground_state": {"method": "r²SCAN", "program": "our DFT code", "energy_above_hull_meV_per_atom": 19, "magnetic_order": "ferromagnetic"}, "run_times": {"this_property": ["Our DFT code, r²SCAN single point with Bader charges (18 atoms, 400 k-points, spin-polarised): 98 s on 16 vCPUs (Intel Xeon)."]}}